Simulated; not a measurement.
{"subject": "3C-SiC with Tl on 3.12% of the Si sites (1.5×10²¹ cm⁻³)", "series": ["Dopants on 3.12% of the Si sites of 3C-SiC (1.5×10²¹ cm⁻³)", "Tl on Si in 3C-SiC"], "host": {"name": "3C-SiC", "space_group": "F-43m", "conventional_vectors_ang": {"a": [4.357, 0.0, 0.0], "b": [0.0, 0.0, 4.357], "c": [0.0, -4.357, 0.0]}, "about": "Its lattice was relaxed beforehand in our DFT code, with r²SCAN.", "conduction_edge_at": "X", "valence_edge_at": "Γ"}, "cell": {"about": "One neutral dopant in a periodic cell with the undoped lattice, so the dopants form an ordered array, all of them substitutional, with no pairs, clusters or compensating defects. It doesn't show whether so much can be dissolved, or how much of it would be active in a real sample. In particular, one neutral dopant can't form a negative DX centre by taking another's electron.", "formula": "Si31C32Tl", "nearest_dopants_apart_ang": 8.7, "vectors_ang": [[8.713, 0.0, 0.0], [0.0, 8.713, 0.0], [0.0, 0.0, 8.713]]}, "structure": {"method": "r²SCAN in VASP 6.6.1 (our patched build), on a k-mesh of 3×3×3, through Γ, with our own optimiser. PBEsol first relaxed 6 starts with no symmetry in a cell of 64 atoms: the dopant on its site, with its neighbours moved out or in, with a bond broken in either of two ways, and shaken. r²SCAN then relaxed the lowest few there, each with the symmetry that it nearly had, and the best once more with no symmetry and a bond stretched. A form with less symmetry is taken only if it's lower by about 0.03 eV. In r²SCAN, a dopant whose valence differs from the replaced atom's began with a moment, and unless one is given lost it, or was lower without it. A hybrid's own relaxation, which wasn't run, might trap a carrier that this leaves free.", "site": "Si site, beside 4 C", "point_group": "-43m", "keeps_the_site's_symmetry": true, "dopant's_move_ang": 0.0, "bonds_ang": ["C 2.164", "C 2.164", "C 2.164", "C 2.164"], "moment_bohr_magnetons": 0.92, "the_replaced_atom's_bonds_ang": ["C 1.887", "C 1.887", "C 1.887", "C 1.887"], "atoms_near_the_dopant_ang": ["Tl 0.000 0.000 0.000", "C 1.249 -1.249 -1.249", "C 1.249 1.249 1.249", "C -1.249 -1.249 1.249", "C -1.249 1.249 -1.249", "Si 0.009 2.209 2.209", "Si -0.009 2.209 -2.209", "Si -0.009 -2.209 2.209", "Si 0.009 -2.209 -2.209", "Si 2.209 0.009 2.209", "Si 2.209 -0.009 -2.209", "Si 2.209 2.209 0.009", "Si 2.209 -2.209 -0.009", "Si -2.209 -0.009 2.209", "Si -2.209 0.009 -2.209", "Si -2.209 2.209 -0.009", "Si -2.209 -2.209 0.009", "C 1.090 -1.090 3.268", "C 1.090 1.090 -3.268", "C 1.090 3.268 -1.090", "C 1.090 -3.268 1.090", "C 3.268 -1.090 1.090", "C 3.268 1.090 -1.090", "C -3.268 -1.090 -1.090", "C -3.268 1.090 1.090", "C -1.090 -1.090 -3.268", "C -1.090 1.090 3.268", "C -1.090 3.268 1.090", "C -1.090 -3.268 -1.090"]}, "lattice_strain": {"method": "r²SCAN in VASP 6.6.1 (our patched build): the doped cell's stress, less the undoped cell's and corrected for the plane waves' cutoff and the forces left on its atoms, over the host's stiffness. This is the strain that would free the cell, to first order, averaged over the dopant's orientations. It includes the free carriers' own effect. The bands below are at the undoped lattice, and the gap's further change is the undoped host's under this strain, in r²SCAN.", "known_error": "Against measured lattices, for 17 dopants in Si, Ge, diamond, GaAs, GaSb and two oxides, the median error in the strain over the dopants' density was 0.25 Å³, or 9%, with every sign right, which passed our check. In those oxides, Nb's in SrTiO₃ was 1% too large, and Sn's in In₂O₃ 37% too small. It has no layered host.", "mean_linear_strain_percent": 0.616, "linear_strain_over_the_dopants'_density_ang3": 4.07, "gap's_further_change_eV": 0.012}, "bands": {"method": "Each method is a self-consistent run in VASP 6.6.1 (our patched build) on the structure above, with a Gaussian smearing of 0.08 eV and no spin–orbit coupling. Our own script unfolds its orbitals by projecting them on the host's Bloch states. A doped cell's band edge is where most of the weight of the host's edge state has gone, so the dopant's own states may lie in the gap beyond it. Where the dopant splits degenerate states, an edge or valley is the mean of those that fold onto one k-point of the cell. Changes are from the same cell with no dopant, and an edge's own shift is against the mean potential at the cores of the host's atoms beyond the dopant's neighbours. A share on an atom is that of the weight within all the atoms' spheres. Carriers count as free where over half of their orbital (or 35%, if that gives a whole number of them) lies on the host's few states nearest the edge, or nearly all on its nearest dozen, and the edge itself holds some. Two filled orbitals that share one such state evenly count as one. The plane waves reach 430 eV, with the PAW files C_GW, Si_GW and Tl_d_GW. Levels are from the doped cell's valence edge, and their ranges are over the k-points that were run. The dopant's own are the states with over a quarter of their weight on it, within the energies that were looked at. For these levels, an edge that isn't well defined is taken as the undoped cell's, aligned by the potential at the cores, or, in a cell with no free carriers or partly filled band, as its lowest empty level, if that is higher.", "known_error": "Which of a dopant's carriers are bound, and its own levels, weren't checked against measurements, and one dopant in a cell can't be a mixture of charge states. Mo on 6.25% of In₂O₃'s In sites has no free electrons here in HSE06, though measured Mo-doped films have 2 to 5×10²⁰ cm⁻³. In our tests on F in ZnO and Al in Si, a cutoff of 620 eV with finer grids moved the meta-GGAs' change of gap, Fermi level and mass by at most 1%. For Al in 54 atoms of Si, a finer k-mesh moved HSE06's by 3%, 1% and under 1%. The array's shape matters. For 147 dopants in two shapes of cell, scaled to one concentration, r²SCAN's change of gap differed by a median of 0.012 eV (28% of it), and for one in ten by over 0.04 eV, or more than its own size.", "HSE06, a screened hybrid": {"k_mesh": "2×2×2, shifted off Γ", "spin": "It was started with a moment, and the array's moments are all parallel. An edge's level is the two spins' mean.", "outcome": "The dopant mixes so strongly with the host's valence band that its holes are neither clearly free nor clearly bound, so they are given no number, Fermi level or mass.", "moment_bohr_magnetons": {"cell": 1.0, "in_the_dopant's_sphere": 0.07, "in_its_neighbours'": 0.3}, "undoped_gap_eV": 2.223, "conduction_edge": {"shift_eV": 0.154, "weight_kept_percent": 94, "on_the_dopant_percent": 3.1, "minority_spin_over_majority_eV": 0.009}, "valence_edge": {"note": "It isn't well defined, since the dopant spreads its weight over levels that lie well apart.", "split_in_the_minority_spin_between": [{"shift_eV": -0.328, "weight_percent": 54}, {"shift_eV": 0.527, "weight_percent": 41}]}, "impurity_bands_in_the_gap": [{"spin": "majority", "mean_eV": 0.08, "range_eV": [-0.12, 0.19], "filled_percent": 100, "on_the_dopant_percent": 12, "on_its_neighbours_percent": 29, "can_hold_electrons": 2}, {"spin": "minority", "mean_eV": 0.44, "range_eV": [0.27, 0.53], "filled_percent": 50, "on_the_dopant_percent": 15, "on_its_neighbours_percent": 33, "can_hold_electrons": 2}], "energies_looked_at_eV": [-1.3, 5.9]}, "r²SCAN, a meta-GGA": {"k_mesh": "6×6×6, shifted off Γ", "spin": "It was started with a moment, and the array's moments are all parallel. An edge's level is the two spins' mean.", "outcome": "The dopant mixes so strongly with the host's valence band that its holes are neither clearly free nor clearly bound, so they are given no number, Fermi level or mass.", "moment_bohr_magnetons": {"cell": 0.95, "in_the_dopant's_sphere": 0.07, "in_its_neighbours'": 0.26}, "undoped_gap_eV": 1.72, "conduction_edge": {"shift_eV": 0.162, "weight_kept_percent": 93, "on_the_dopant_percent": 3.2, "minority_spin_over_majority_eV": 0.01}, "valence_edge": {"note": "It isn't well defined, since the dopant spreads its weight over levels that lie well apart.", "split_in_the_minority_spin_between": [{"shift_eV": -0.34, "weight_percent": 48}, {"shift_eV": 0.369, "weight_percent": 47}]}, "impurity_bands_in_the_gap": [{"spin": "majority", "mean_eV": 0.09, "range_eV": [-0.04, 0.2], "filled_percent": 98, "on_the_dopant_percent": 12, "on_its_neighbours_percent": 29, "can_hold_electrons": 1}, {"spin": "minority", "mean_eV": 0.24, "range_eV": [0.11, 0.37], "filled_percent": 52, "on_the_dopant_percent": 14, "on_its_neighbours_percent": 32, "can_hold_electrons": 2}], "energies_looked_at_eV": [-1.3, 5.4]}, "TASK, a meta-GGA made for band gaps": {"k_mesh": "6×6×6, shifted off Γ", "spin": "It was started with a moment, and the array's moments are all parallel. An edge's level is the two spins' mean.", "outcome": "The dopant mixes so strongly with the host's valence band that its holes are neither clearly free nor clearly bound, so they are given no number, Fermi level or mass.", "moment_bohr_magnetons": {"cell": 0.96, "in_the_dopant's_sphere": 0.07, "in_its_neighbours'": 0.28}, "undoped_gap_eV": 1.99, "conduction_edge": {"shift_eV": 0.174, "weight_kept_percent": 93, "on_the_dopant_percent": 3.2, "minority_spin_over_majority_eV": 0.006}, "valence_edge": {"note": "It isn't well defined, since the dopant spreads its weight over levels that lie well apart.", "split_in_the_minority_spin_between": [{"shift_eV": -0.361, "weight_percent": 46}, {"shift_eV": 0.385, "weight_percent": 49}]}, "impurity_bands_in_the_gap": [{"spin": "majority", "mean_eV": 0.09, "range_eV": [-0.04, 0.21], "filled_percent": 98, "on_the_dopant_percent": 12, "on_its_neighbours_percent": 29, "can_hold_electrons": 1}, {"spin": "minority", "mean_eV": 0.25, "range_eV": [0.11, 0.39], "filled_percent": 52, "on_the_dopant_percent": 14, "on_its_neighbours_percent": 31, "can_hold_electrons": 2}], "energies_looked_at_eV": [-1.3, 5.7]}, "LAK, a meta-GGA made for gaps and bonding": {"k_mesh": "6×6×6, shifted off Γ", "spin": "It was started with a moment, and the array's moments are all parallel. An edge's level is the two spins' mean.", "outcome": "The dopant mixes so strongly with the host's valence band that its holes are neither clearly free nor clearly bound, so they are given no number, Fermi level or mass.", "moment_bohr_magnetons": {"cell": 0.99, "in_the_dopant's_sphere": 0.08, "in_its_neighbours'": 0.29}, "undoped_gap_eV": 2.134, "conduction_edge": {"shift_eV": 0.143, "weight_kept_percent": 94, "on_the_dopant_percent": 3.0, "minority_spin_over_majority_eV": 0.001}, "valence_edge": {"note": "It isn't well defined, since the dopant spreads its weight over levels that lie well apart.", "split_in_the_minority_spin_between": [{"shift_eV": -0.321, "weight_percent": 52}, {"shift_eV": 0.445, "weight_percent": 43}]}, "impurity_bands_in_the_gap": [{"spin": "majority", "mean_eV": 0.11, "range_eV": [-0.02, 0.25], "filled_percent": 100, "on_the_dopant_percent": 13, "on_its_neighbours_percent": 31, "can_hold_electrons": 2}, {"spin": "minority", "mean_eV": 0.32, "range_eV": [0.2, 0.45], "filled_percent": 51, "on_the_dopant_percent": 15, "on_its_neighbours_percent": 33, "can_hold_electrons": 2}], "energies_looked_at_eV": [-1.3, 5.8]}}, "run_times": ["PBEsol relaxation of a doped cell in VASP, 6 runs (64 atoms): 113 to 283 s each on 8 vCPUs (AMD EPYC, Intel Xeon).", "r²SCAN relaxation of a doped cell in VASP (64 atoms): 608 s on 16 vCPUs (Intel Xeon).", "r²SCAN relaxation of a doped cell in VASP (64 atoms): 816 s on 32 vCPUs (AMD EPYC).", "r²SCAN stress of the doped cell in VASP (64 atoms): 721 s on 16 vCPUs (AMD EPYC).", "r²SCAN stress of the undoped cell in VASP (64 atoms): 583 s on 8 vCPUs (AMD EPYC).", "r²SCAN bands of the doped cell in VASP (64 atoms): 544 s on 32 vCPUs (AMD EPYC).", "r²SCAN bands of the undoped cell in VASP (64 atoms): 266 s on 32 vCPUs (Intel Xeon).", "TASK bands of the doped cell in VASP (64 atoms): 561 s on 32 vCPUs (AMD EPYC).", "TASK bands of the undoped cell in VASP (64 atoms): 236 s on 32 vCPUs (AMD EPYC).", "LAK bands of the doped cell in VASP (64 atoms): 399 s on 32 vCPUs (AMD EPYC).", "LAK bands of the undoped cell in VASP (64 atoms): 182 s on 32 vCPUs (AMD EPYC).", "HSE06 bands of the doped cell in VASP (64 atoms): 2,845 s on 32 vCPUs (AMD EPYC).", "HSE06 bands of the undoped cell in VASP (64 atoms): 884 s on 32 vCPUs (AMD EPYC)."]}